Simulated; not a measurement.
{"formula": "C8H4N4O2Pb", "space_group": "C222_1", "property": "band gap", "method": {"name": "HSE06, without phonons or spin–orbit coupling, but for the values that name the coupling", "program": "dft"}, "notes": ["HSE06's band edges were sought on its k-mesh, at points where the ground state's bands lie at or near their edges, and where its own levels pointed to a narrower gap. So a place that symmetry doesn't fix is usually taken from those bands, and is only rough.", "The change that spin–orbit coupling makes to the gap is from HSE06 made self-consistent with it.", "Coordinates of k are in the reciprocal axes of the conventional cell."], "caution": "The crystal's structure or ground state is in some doubt; see the notes after the results.", "values": {"band_gap_eV": 4.57, "gap_type": "indirect", "valence_top_at": "near k = (0.39, 0.92, 0.43)", "conduction_bottom_at": "near k = (0.38, 1, 0)", "least_direct_gap_eV": 4.62, "least_direct_gap_at": "near k = (0.39, 0.92, 0.37)", "band_gap_with_spin_orbit_eV": 4.54, "least_direct_gap_with_spin_orbit_eV": 4.59}, "structure": {"cell": {"a": 7.006, "b": 17.06, "c": 7.329}, "sites": [["Pb", "4b", 0, 0.0617, 0.25], ["C", "4b", 0, 0.56, 0.25], ["C", "4b", 0, 0.6455, 0.25], ["C", "4b", 0, 0.8087, 0.25], ["C", "4b", 0, 0.8954, 0.25], ["C", "8c", 0.1072, 0.3134, 0.6201], ["C", "8c", 0.1064, 0.2322, 0.62], ["O", "8c", 0.0164, 0.0672, 0.6018], ["N", "8c", 0.092, 0.4407, 0.2617], ["N", "8c", 0.1544, 0.485, 0.7287], ["H", "8c", 0.1837, 0.3456, 0.5154], ["H", "8c", 0.1905, 0.1999, 0.5209]], "relaxed_in": "r²SCAN+rVV10", "starting_structure": "a measured one from the Crystallography Open Database"}, "ground_state": {"method": "r²SCAN+rVV10", "program": "dft", "energy_above_hull_meV_per_atom": 242, "band_gap_eV": 3.69, "band_gap_with_spin_orbit_eV": 3.67, "magnetic_order": "none"}, "notes_on_the_results": {"notes": ["The remaining notes are on the crystal's structure and ground state.", "Its volume ends 5% smaller than in the measured structure from which it began."], "on_the_method": {"known_error": "In our tests on crystals other than halides to which it gave 4 to 6 eV, HSE06 missed 14 measured band gaps by 0.4 eV on average, nearly always too narrow, and 28 edges of absorption by as much, either way."}}, "run_times": {"this_property": ["HSE06 single point with band energies, 2 runs (38 atoms): 62 s (15 k-points, bands at 3 k-points) and 1.8 min (3×3×3 k-mesh, bands at 12 k-points) on 16 vCPUs (AMD EPYC).", "HSE06+SOC single point with band energies (38 atoms, 15 k-points, bands at 3 k-points): 3.7 min on 32 vCPUs (AMD EPYC).", "Together these used 2.7 vCPU-hours."]}}